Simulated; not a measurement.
{"formula": "LuBr3", "space_group": "C2/m", "property": "Bader charges", "method": {"name": "r²SCAN+rVV10, with Bader's analysis of the density", "program": "our DFT code", "known_error": "In our tests on over 100 crystals, our DFT code's and VASP's mean charges of an element differed by 0.01 e in the median, and by about 0.3 e at most, in perchlorates, where our DFT code's match a calculation with all the electrons."}, "notes": ["A Bader charge is not an oxidation state: in a salt it's usually smaller, and in an alloy it also counts how the atoms share the space.", "Our own script averages the atoms' charges, and gives any maximum of the density on a bond between two like atoms of a non-metal or metalloid to those atoms.", "The remaining notes are on the crystal's structure and ground state.", "The gap of a halide in r²SCAN+rVV10 is typically 25 to 35% too narrow, by our tests."], "caution": "The crystal's structure or ground state is in some doubt; see the notes after the results.", "values": {"mean_charges_e": {"Lu": 2.04, "Br": -0.68}, "mean_basin_volumes_Å3": {"Lu": 13.9, "Br": 38.5}}, "structure": {"cell": {"a": 6.902, "b": 11.933, "c": 6.749, "beta": 109.8}, "sites": [["Lu", "4g", 0, 0.1664, 0], ["Br", "4i", 0.2307, 0, 0.2501], ["Br", "8j", 0.2448, 0.174, 0.7548]], "relaxed_in": "r²SCAN+rVV10", "starting_structure": "a calculated one from the Alexandria database"}, "ground_state": {"method": "r²SCAN+rVV10", "program": "our DFT code", "energy_above_hull_meV_per_atom": 0, "magnetic_order": "none"}, "notes_on_the_results": {"notes": ["The remaining notes are on the crystal's structure and ground state.", "Learned potentials relaxed some other structures of this formula and put them higher, and DFT didn't calculate them, so one may still be lower."]}, "run_times": {"this_property": ["Our DFT code, r²SCAN+rVV10 single point with Bader charges (8 atoms, 180 k-points): 43 s on 4 vCPUs (Intel Xeon)."]}}